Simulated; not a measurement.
{"formula": "LiFePO4", "space_group": "Pnma", "property": "the electronic and static permittivities, Born charges and optical vibrations at Γ", "method": {"name": "the dielectric response, starting from the crystal as relaxed in BLYP", "program": "our DFT code", "run_in": "BLYP", "as_run": ["Our DFT code calculated the response to a field and the vibrations at Γ by perturbation theory in BLYP, for the relaxed crystal, in its magnetic order."], "by_quantity": ["birefringence: BLYP, of the electrons alone, at long wavelengths; in size", "refractive index: BLYP, of the electrons alone, at long wavelengths"], "in_general": "Perturbation theory gives the electronic permittivity and, except in most magnets, the Born charges. Where it can't take the ground state's functional, another stands in. Harmonic vibrations give the ions' part. Against measurements, r²SCAN's electronic permittivity was typically 5% off (HSE06's 2%), at worst 31% high or 66% low, and the top frequency 3%. Across 120 crystals, r²SCAN's static permittivity was typically 4% off below 20, and 21% above. Our DFT code gives the electrons' response and force constants. A repeat uses VASP. Our own scripts take slopes where runs give only forces or Berry phases, impose symmetry and sum rules, find the modes, and apply Gonze and Lee's formulas.", "caveats": ["In our tests r²SCAN's ε∞ was 7% above measurement in GaAs, but 29% in Cu₂O, whose band edge has d states."]}, "notes": ["Our DFT code calculated the response to a field and the vibrations at Γ by perturbation theory in BLYP, for the relaxed crystal, in its magnetic order."], "caution": "Some of these results are doubtful; see the notes after them.", "values": {"electronic_permittivity": 3.72, "static_permittivity": 11.6, "refractive_index": 1.928, "birefringence": 0.135, "lowest_optical_vibration_at_Γ_in_cm⁻¹": 35, "highest_vibration_at_Γ_without_the_longitudinal_shift_in_cm⁻¹": 1045, "highest_vibration_at_Γ_with_the_longitudinal_shift_in_cm⁻¹": 1086}, "structure": {"cell": {"a": 10.565, "b": 6.08, "c": 4.778}, "sites": [["Li", "4a", 0, 0, 0], ["Fe", "4c", 0.2156, 0.25, 0.4787], ["P", "4c", 0.4034, 0.25, 0.9248], ["O", "4c", 0.0389, 0.25, 0.7055], ["O", "4c", 0.404, 0.25, 0.247], ["O", "8d", 0.1678, 0.5459, 0.2943]], "relaxed_in": "BLYP", "starting_structure": "a measured one from the Crystallography Open Database"}, "notes_on_the_results": {"notes": ["Electronic permittivity ε∞, with the ions held: 3.70 along a, 3.99 along b and 3.47 along c, with a mean of 3.72. Well below the gap and above the vibrations, the mean gives a refractive index of 1.928, and the birefringence is 0.135. In BLYP, whose gaps are usually too narrow, the least direct gap is only 0.48 eV, so the index and the figures that follow from it may be too large. In our tests r²SCAN's ε∞ was 7% above measurement in GaAs, but 29% in Cu₂O, whose band edge has d states.", "Born charges in e, as means over directions: Li +1.14 (principal values +0.86, +1.19 and +1.38), Fe +2.45 (principal values +2.06, +2.49 and +2.81), P +3.56, O1 −1.75 (principal values −2.55, −1.40 and −1.31), O2 −1.66 (principal values −2.41, −1.38 and −1.21), O3 −1.87 (principal values −2.75, −1.70 and −1.15).", "Static permittivity, with the ions free and the cell held: 13.3 along a, 11.5 along b and 9.93 along c, with a mean of 11.6. Of the 7.87 that the ions add to the mean, 2.27 comes from the vibration at 171 cm⁻¹ (kinetic energy 51% Li, 28% O and 14% Fe), 0.82 from that at 152 cm⁻¹ (84% Li and 14% O) and 0.69 from that at 198 cm⁻¹ (41% Fe, 32% O and 20% Li). The lowest vibration that adds 0.1 or more is at 119 cm⁻¹ (68% Li and 31% O), and adds 0.10. The polar vibrations' mean frequency, weighted by what each adds and taken over inverse squares, is 206 cm⁻¹.", "Optical vibrations at Γ, without the longitudinal shift, run from 35 to 1045 cm⁻¹, and number 81. The lowest one's kinetic energy is 46% O, 20% Fe, 18% P and 16% Li, and the highest one's 55% O and 43% P. With the field that a long polar wave brings, the highest frequency in any direction is 1086 cm⁻¹."], "on_the_method": {"caveats": ["In BLYP, whose gaps are usually too narrow, the least direct gap is only 0.48 eV, so the index and the figures that follow from it may be too large."]}}, "run_times": {"this_calculation": ["Our DFT code, BLYP DFPT Γ-point phonons, permittivity and Born charges with their ground state (28 atoms, 126 k-points, 504-point k-mesh for the field's response in a reduced basis, spin-polarised): 50 min on 16 vCPUs (AMD EPYC)."]}}